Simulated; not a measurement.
{"formula": "Gd2TiO5", "space_group": "Pnma", "property": "orbital make-up of the electronic states", "method": {"name": "r²SCAN, with Löwdin's projections of the states", "program": "our DFT code", "known_error": "In our tests on 61 crystals, our DFT code and VASP agreed within 0.05 eV on a centre and 1 point on a share nine times in ten, but another choice of orbitals often changes a share by 10 to 60% of itself, and typically moves a centre by 0.1 eV, or by 0.3 for an early metal's d and 0.7 for a metal's p."}, "notes": ["Our DFT code projects the states on free atoms' orbitals, made orthogonal by Löwdin's method, and our own script averages over energy, so counts and shares are approximate.", "A shell's centre is the mean energy of the middle 80% of its filled states, over all its element's atoms, and its marks are the means around their 10% and 90% points. Its count includes its share of the bonds, so a formally empty shell has one too.", "What a shell has below the lowest energy that is counted, as in the 2s bands of N, O and F, is left out, so its count can be short.", "r²SCAN puts Gd's filled 4f states about 3 eV too high, and its empty ones too low.", "Energies are from the valence-band top, and states are counted down to −12 eV. A shell may have gaps between its marks, so its centre is a mean and needn't be a level. Weight in a distant band can pull a mark far out, and the centre too.", "The shares of the highest filled and the lowest empty state are means over any states that are degenerate with them. Those within 0.3 eV can differ, since a flatter band nearby can outweigh that state.", "The rest of the states lies in shells that aren't named, such as most elements' outer s, or in no orbital, as between the atoms. Most metals' empty p shells aren't projected on, so their neighbours' counts and shares take in part of that weight.", "The d shell of Gd is wide enough to take in part of the neighbours' states, so its weight in the filled states can be too high.", "These states are calculated without spin–orbit coupling, which would split Gd 4f.", "The remaining notes are on the crystal's structure and ground state.", "A crystal with this formula and space group has been made, but this one began from another, predicted structure, and needn't have the same arrangement of atoms.", "In a wide-gap oxide of Ti, V, Nb, Ta, Mo or W, the gap in r²SCAN is typically 0 to 15% below the measured edge of absorption, by our tests.", "r²SCAN can choose the wrong magnetic order, or give one to a crystal that really has none."], "caution": "The crystal's structure or ground state is in some doubt; see the notes after the results.", "values": {"filled_shells": {"Gd 5d": {"electrons_per_atom": 1.1, "centre_eV": -2.52, "lower_mark_eV": -3.6, "upper_mark_eV": -1.0}, "Gd 4f": {"electrons_per_atom": 7.1, "centre_eV": -2.14, "lower_mark_eV": -2.6, "upper_mark_eV": -1.4}, "Ti 3d": {"electrons_per_atom": 2.0, "centre_eV": -3.09, "lower_mark_eV": -3.8, "upper_mark_eV": -1.5}, "O 2p": {"electrons_per_atom": 4.9, "centre_eV": -2.02, "lower_mark_eV": -3.6, "upper_mark_eV": -0.5}}, "shares_within_0.3_eV_of_the_valence_band_top_percent": {"O 2p": 84, "Gd 4f": 11, "Gd 5d": 2, "Ti 3d": 1, "the rest": 2}, "shares_within_0.3_eV_of_the_conduction_band_bottom_percent": {"Ti 3d": 81, "O 2p": 9, "Gd 5d": 5, "Gd 4f": 3, "the rest": 2}, "shares_of_the_highest_filled_state_percent": {"O 2p": 83, "Gd 4f": 13, "Gd 5d": 1, "the rest": 3}, "shares_of_the_lowest_empty_state_percent": {"Ti 3d": 88, "Gd 5d": 6, "O 2p": 5, "Gd 4f": 1}, "other_spins_edge_below_the_valence_band_top_eV": 0.11, "other_spins_edge_above_the_conduction_band_bottom_eV": 0.0, "top_and_bottom_have_opposite_spins": false}, "structure": {"cell": {"a": 7.558, "b": 3.632, "c": 15.633}, "sites": [["Gd", "4c", 0.1237, 0.25, 0.2398], ["Gd", "4c", 0.1444, 0.25, 0.5743], ["Ti", "4c", 0.1407, 0.25, 0.9178], ["O", "4c", 0.2675, 0.25, 0.8195], ["O", "4c", 0.356, 0.25, 0.9864], ["O", "4c", 0.3912, 0.25, 0.4555], ["O", "4c", 0.391, 0.25, 0.1703], ["O", "4c", 0.4161, 0.25, 0.6476]], "relaxed_in": "r²SCAN", "starting_structure": "a calculated one from the Alexandria database"}, "ground_state": {"method": "r²SCAN", "program": "our DFT code", "energy_above_hull_meV_per_atom": 46, "magnetic_order": "ferrimagnetic", "kind_of_order_is_decided_in_this_method": false}, "notes_on_the_results": {"notes": ["The remaining notes are on the crystal's structure and ground state.", "The crystal lies 46 meV per atom above another structure of this formula, one from the Materials Project in space group Pnma too but with its atoms arranged differently.", "The magnetic order is undecided, since the lowest states are too close to rank with confidence.", "The gap depends on the order: in r²SCAN and on the same k-points, another state, with opposed spins and no net moment, has a gap that is 0.05 eV wider."]}, "run_times": {"this_property": ["Our DFT code, r²SCAN single point with density of states (32 atoms, 84 k-points, 480-point k-mesh for the density of states, spin-polarised): 9.7 min on 16 vCPUs (AMD EPYC)."]}}